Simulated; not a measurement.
{"material": "amorphous Zn₀.₆Ba₀.₄O₁ on GaN", "family": "amorphous insulators on GaN and silicon carbide", "design": {"channel": "GaN", "host": "Zn", "guest": "Ba", "share": 0.4, "nitrogen": 0}, "what": "one periodic stack of amorphous Zn₀.₆Ba₀.₄O₁ and GaN(0001), with two interfaces", "formula": "Ba24Ga120Zn36H18N120O69", "method": "Quenched from the melt with the learned potential PET-MAD, and partly relaxed in r²SCAN with the channel's inner planes held. The barriers use this stack's line-up, HSE06 edges for the channel, and dielectric-dependent PBE0 edges for the vibrating glass. The channel is two mirrored halves, whose backs are capped with hydrogen and face each other across a gap.", "check_against_measurements": {"summary": "Barriers for holes were compared with 18 photoemission values from three groups, mostly of simple oxides on GaN. A change of insulator within one group's values was 0.63 eV off, against 1.03 eV for predicting no change, but among the metal oxides alone it was hardly better than predicting no change. Barriers for electrons failed the same check (1.6 eV off, no better than no change), and oxynitrides, the interface's own dipole and the other properties are unchecked.", "properties": {"barrier for holes": {"bar": "missed, with an error in a change of 0.63 eV, where 0.5 was allowed and predicting no change gives 1.03", "least_change_taken_as_resolved": "0.65 eV"}}, "failed": {"barrier for electrons": "an error in a change of 1.63 eV, against a bar of 0.50 and 1.60 for predicting no change"}}, "known_limit": "Against 12 measured cases on GaN and SiC, ten of this method's conduction edges were within about 0.8 eV, as often high as low. MgO's was about 3 eV too low, and that of an oxide of Al and Ti 1.5 eV too high. So a change in the barrier for electrons between insulators was no better than predicting none.", "caveats": ["By our own rule, a cell is partly crystallised if its cations' strongest Bragg peak is over half a perfect crystal's. Glassy ones have 0.15 to 0.4 of it, and some lie between.", "The hybrid's gaps of these glasses can miss those of real films by about 2 eV either way. Silica's is 9.9 eV against a measured 8.9 (Afanas'ev and Stesmans, 2000), and MgO's barriers on GaN are 2.3 eV for holes and 0.1 for electrons, against a measured 1.2 and 2.8 (Supardan and colleagues, 2019)."], "against_photoemission": "This very pair wasn't compared. In the check's ZnO on GaN, the barrier for holes is 0.71 eV below one group's measured value. This design may miss by another amount.", "quench_ps": 13.8, "partly_crystallised": false, "strongest_bragg_peak_of_the_cations": 0.16, "barriers_ev": {"electrons": 0.613, "holes": 0.232}, "r2scan_gap_at_one_k_point_ev": 1.672, "largest_force_left_ev_angstrom": 0.451, "structure_from_learned_potential": {"lattice_angstrom": [[9.567, 5.524, 0.0], [-9.567, 5.524, 0.0], [0.0, 0.0, 51.473]], "sites_fractional": [["Ga", 0.0039, 0.5073, 0.5465], ["Ga", 0.1696, 0.8354, 0.5434], ["Ga", 0.997, 0.0014, 0.546], ["Ga", 0.1652, 0.3348, 0.5462], ["Ga", 0.3356, 0.6672, 0.5457], ["Ga", 0.3326, 0.1675, 0.5458], ["Ga", 0.4986, 0.4999, 0.5449], ["Ga", 0.6709, 0.8458, 0.5457], ["Ga", 0.5012, 0.0033, 0.5456], ["Ga", 0.664, 0.3384, 0.5483], ["Ga", 0.8327, 0.6704, 0.5365], ["Ga", 0.8375, 0.1745, 0.5456], ["N", 0.1698, 0.6685, 0.5324], ["N", 0.3358, 0.0043, 0.5323], ["N", 0.1652, 0.1678, 0.5332], ["N", 0.3331, 0.4999, 0.5329], ["N", 0.5009, 0.8365, 0.5326], ["N", 0.5003, 0.3349, 0.5333], ["N", 0.665, 0.6716, 0.5329], ["N", 0.8359, 0.0076, 0.5325], ["N", 0.6681, 0.1739, 0.534], ["N", 0.8317, 0.5011, 0.5333], ["N", 0.0014, 0.8362, 0.5316], ["N", 0.0028, 0.3406, 0.5329], ["Ga", 0.1673, 0.6663, 0.4947], ["Ga", 0.3347, 0.0014, 0.4946], ["Ga", 0.1668, 0.1673, 0.4953], ["Ga", 0.3323, 0.4996, 0.4949], ["Ga", 0.4996, 0.8338, 0.4949], ["Ga", 0.5002, 0.3329, 0.4951], ["Ga", 0.6636, 0.6674, 0.4939], ["Ga", 0.8339, 0.0013, 0.4948], ["Ga", 0.6668, 0.1675, 0.4955], ["Ga", 0.8331, 0.4968, 0.4943], ["Ga", 0.0027, 0.8364, 0.4934], ["Ga", 0.0007, 0.334, 0.4951], ["N", 0.0, 0.5, 0.4822], ["N", 0.1667, 0.8333, 0.4822], ["N", 0.0, 0.0, 0.4822], ["N", 0.1667, 0.3333, 0.4822], ["N", 0.3333, 0.6667, 0.4822], ["N", 0.3333, 0.1667, 0.4822], ["N", 0.5, 0.5, 0.4822], ["N", 0.6667, 0.8333, 0.4822], ["N", 0.5, 0.0, 0.4822], ["N", 0.6667, 0.3333, 0.4822], ["N", 0.8333, 0.6667, 0.4822], ["N", 0.8333, 0.1667, 0.4822], ["Ga", 0.0, 0.5, 0.4442], ["Ga", 0.1667, 0.8333, 0.4442], ["Ga", 0.0, 0.0, 0.4442], ["Ga", 0.1667, 0.3333, 0.4442], ["Ga", 0.3333, 0.6667, 0.4442], ["Ga", 0.3333, 0.1667, 0.4442], ["Ga", 0.5, 0.5, 0.4442], ["Ga", 0.6667, 0.8333, 0.4442], ["Ga", 0.5, 0.0, 0.4442], ["Ga", 0.6667, 0.3333, 0.4442], ["Ga", 0.8333, 0.6667, 0.4442], ["Ga", 0.8333, 0.1667, 0.4442], ["N", 0.1667, 0.6667, 0.4317], ["N", 0.3333, 1.0, 0.4317], ["N", 0.1667, 0.1667, 0.4317], ["N", 0.3333, 0.5, 0.4317], ["N", 0.5, 0.8333, 0.4317], ["N", 0.5, 0.3333, 0.4317], ["N", 0.6667, 0.6667, 0.4317], ["N", 0.8333, 1.0, 0.4317], ["N", 0.6667, 0.1667, 0.4317], ["N", 0.8333, 0.5, 0.4317], ["N", 0.0, 0.8333, 0.4317], ["N", 1.0, 0.3333, 0.4317], ["Ga", 0.1667, 0.6667, 0.3937], ["Ga", 0.3333, 1.0, 0.3937], ["Ga", 0.1667, 0.1667, 0.3937], ["Ga", 0.3333, 0.5, 0.3937], ["Ga", 0.5, 0.8333, 0.3937], ["Ga", 0.5, 0.3333, 0.3937], ["Ga", 0.6667, 0.6667, 0.3937], ["Ga", 0.8333, 1.0, 0.3937], ["Ga", 0.6667, 0.1667, 0.3937], ["Ga", 0.8333, 0.5, 0.3937], ["Ga", 0.0, 0.8333, 0.3937], ["Ga", 1.0, 0.3333, 0.3937], ["N", 0.0, 0.5, 0.3813], ["N", 0.1667, 0.8333, 0.3813], ["N", 0.0, 0.0, 0.3813], ["N", 0.1667, 0.3333, 0.3813], ["N", 0.3333, 0.6667, 0.3813], ["N", 0.3333, 0.1667, 0.3813], ["N", 0.5, 0.5, 0.3813], ["N", 0.6667, 0.8333, 0.3813], ["N", 0.5, 0.0, 0.3813], ["N", 0.6667, 0.3333, 0.3813], ["N", 0.8333, 0.6667, 0.3813], ["N", 0.8333, 0.1667, 0.3813], ["Ga", 0.0, 0.5, 0.3433], ["Ga", 0.1667, 0.8333, 0.3433], ["Ga", 0.0, 0.0, 0.3433], ["Ga", 0.1667, 0.3333, 0.3433], ["Ga", 0.3333, 0.6667, 0.3433], ["Ga", 0.3333, 0.1667, 0.3433], ["Ga", 0.5, 0.5, 0.3433], ["Ga", 0.6667, 0.8333, 0.3433], ["Ga", 0.5, 0.0, 0.3433], ["Ga", 0.6667, 0.3333, 0.3433], ["Ga", 0.8333, 0.6667, 0.3433], ["Ga", 0.8333, 0.1667, 0.3433], ["N", 0.1667, 0.6667, 0.3308], ["N", 0.3333, 1.0, 0.3308], ["N", 0.1667, 0.1667, 0.3308], ["N", 0.3333, 0.5, 0.3308], ["N", 0.5, 0.8333, 0.3308], ["N", 0.5, 0.3333, 0.3308], ["N", 0.6667, 0.6667, 0.3308], ["N", 0.8333, 1.0, 0.3308], ["N", 0.6667, 0.1667, 0.3308], ["N", 0.8333, 0.5, 0.3308], ["N", 0.0, 0.8333, 0.3308], ["N", 1.0, 0.3333, 0.3308], ["H", 0.3333, 1.0, 0.311], ["H", 0.1667, 0.1667, 0.311], ["H", 0.3333, 0.5, 0.311], ["H", 0.5, 0.8333, 0.311], ["H", 0.6667, 0.6667, 0.311], ["H", 0.6667, 0.1667, 0.311], ["H", 0.8333, 0.5, 0.311], ["H", 0.0, 0.8333, 0.311], ["H", 1.0, 0.3333, 0.311], ["Ga", 0.9977, 0.5027, 0.9991], ["Ga", 0.1674, 0.8349, 0.0087], ["Ga", 0.0002, 0.9999, 0.9976], ["Ga", 0.1599, 0.3355, 0.0002], ["Ga", 0.3375, 0.6681, 0.0059], ["Ga", 0.3312, 0.1705, 0.9987], ["Ga", 0.5022, 0.5015, 0.9977], ["Ga", 0.6676, 0.839, 0.9958], ["Ga", 0.4958, 0.0012, 0.999], ["Ga", 0.661, 0.3312, 0.9969], ["Ga", 0.8309, 0.6625, 0.0087], ["Ga", 0.8297, 0.1668, 0.9979], ["N", 0.1685, 0.667, 0.013], ["N", 0.3308, 0.0042, 0.0134], ["N", 0.1627, 0.1675, 0.0121], ["N", 0.3351, 0.5007, 0.0127], ["N", 0.5027, 0.8362, 0.0122], ["N", 0.4997, 0.3355, 0.0118], ["N", 0.6666, 0.6709, 0.0115], ["N", 0.833, 0.0005, 0.011], ["N", 0.6624, 0.1663, 0.0116], ["N", 0.8291, 0.4954, 0.0134], ["N", 0.9985, 0.8316, 0.0139], ["N", 0.994, 0.3361, 0.0124], ["Ga", 0.1657, 0.664, 0.0521], ["Ga", 0.3366, 0.0042, 0.0514], ["Ga", 0.1664, 0.1665, 0.0497], ["Ga", 0.3335, 0.4977, 0.0509], ["Ga", 0.5029, 0.836, 0.0505], ["Ga", 0.5008, 0.3338, 0.0495], ["Ga", 0.6631, 0.6673, 0.0505], ["Ga", 0.8333, 0.0006, 0.049], ["Ga", 0.6673, 0.1676, 0.0494], ["Ga", 0.832, 0.4959, 0.0512], ["Ga", 0.9994, 0.8356, 0.0524], ["Ga", 0.9985, 0.3323, 0.05], ["N", 0.0, 0.5, 0.0629], ["N", 0.1667, 0.8333, 0.0629], ["N", 0.0, 0.0, 0.0629], ["N", 0.1667, 0.3333, 0.0629], ["N", 0.3333, 0.6667, 0.0629], ["N", 0.3333, 0.1667, 0.0629], ["N", 0.5, 0.5, 0.0629], ["N", 0.6667, 0.8333, 0.0629], ["N", 0.5, 0.0, 0.0629], ["N", 0.6667, 0.3333, 0.0629], ["N", 0.8333, 0.6667, 0.0629], ["N", 0.8333, 0.1667, 0.0629], ["Ga", 0.0, 0.5, 0.1009], ["Ga", 0.1667, 0.8333, 0.1009], ["Ga", 0.0, 0.0, 0.1009], ["Ga", 0.1667, 0.3333, 0.1009], ["Ga", 0.3333, 0.6667, 0.1009], ["Ga", 0.3333, 0.1667, 0.1009], ["Ga", 0.5, 0.5, 0.1009], ["Ga", 0.6667, 0.8333, 0.1009], ["Ga", 0.5, 0.0, 0.1009], ["Ga", 0.6667, 0.3333, 0.1009], ["Ga", 0.8333, 0.6667, 0.1009], ["Ga", 0.8333, 0.1667, 0.1009], ["N", 0.1667, 0.6667, 0.1134], ["N", 0.3333, 1.0, 0.1134], ["N", 0.1667, 0.1667, 0.1134], ["N", 0.3333, 0.5, 0.1134], ["N", 0.5, 0.8333, 0.1134], ["N", 0.5, 0.3333, 0.1134], ["N", 0.6667, 0.6667, 0.1134], ["N", 0.8333, 1.0, 0.1134], ["N", 0.6667, 0.1667, 0.1134], ["N", 0.8333, 0.5, 0.1134], ["N", 0.0, 0.8333, 0.1134], ["N", 1.0, 0.3333, 0.1134], ["Ga", 0.1667, 0.6667, 0.1514], ["Ga", 0.3333, 1.0, 0.1514], ["Ga", 0.1667, 0.1667, 0.1514], ["Ga", 0.3333, 0.5, 0.1514], ["Ga", 0.5, 0.8333, 0.1514], ["Ga", 0.5, 0.3333, 0.1514], ["Ga", 0.6667, 0.6667, 0.1514], ["Ga", 0.8333, 1.0, 0.1514], ["Ga", 0.6667, 0.1667, 0.1514], ["Ga", 0.8333, 0.5, 0.1514], ["Ga", 0.0, 0.8333, 0.1514], ["Ga", 1.0, 0.3333, 0.1514], ["N", 0.0, 0.5, 0.1638], ["N", 0.1667, 0.8333, 0.1638], ["N", 0.0, 0.0, 0.1638], ["N", 0.1667, 0.3333, 0.1638], ["N", 0.3333, 0.6667, 0.1638], ["N", 0.3333, 0.1667, 0.1638], ["N", 0.5, 0.5, 0.1638], ["N", 0.6667, 0.8333, 0.1638], ["N", 0.5, 0.0, 0.1638], ["N", 0.6667, 0.3333, 0.1638], ["N", 0.8333, 0.6667, 0.1638], ["N", 0.8333, 0.1667, 0.1638], ["Ga", 0.0, 0.5, 0.2018], ["Ga", 0.1667, 0.8333, 0.2018], ["Ga", 0.0, 0.0, 0.2018], ["Ga", 0.1667, 0.3333, 0.2018], ["Ga", 0.3333, 0.6667, 0.2018], ["Ga", 0.3333, 0.1667, 0.2018], ["Ga", 0.5, 0.5, 0.2018], ["Ga", 0.6667, 0.8333, 0.2018], ["Ga", 0.5, 0.0, 0.2018], ["Ga", 0.6667, 0.3333, 0.2018], ["Ga", 0.8333, 0.6667, 0.2018], ["Ga", 0.8333, 0.1667, 0.2018], ["N", 0.1667, 0.6667, 0.2143], ["N", 0.3333, 1.0, 0.2143], ["N", 0.1667, 0.1667, 0.2143], ["N", 0.3333, 0.5, 0.2143], ["N", 0.5, 0.8333, 0.2143], ["N", 0.5, 0.3333, 0.2143], ["N", 0.6667, 0.6667, 0.2143], ["N", 0.8333, 1.0, 0.2143], ["N", 0.6667, 0.1667, 0.2143], ["N", 0.8333, 0.5, 0.2143], ["N", 0.0, 0.8333, 0.2143], ["N", 1.0, 0.3333, 0.2143], ["H", 0.3333, 1.0, 0.2341], ["H", 0.1667, 0.1667, 0.2341], ["H", 0.3333, 0.5, 0.2341], ["H", 0.5, 0.8333, 0.2341], ["H", 0.6667, 0.6667, 0.2341], ["H", 0.6667, 0.1667, 0.2341], ["H", 0.8333, 0.5, 0.2341], ["H", 0.0, 0.8333, 0.2341], ["H", 1.0, 0.3333, 0.2341], ["Zn", 0.0549, 0.6889, 0.7726], ["O", 0.3105, 0.2476, 0.7005], ["O", 0.4472, 0.5439, 0.6729], ["Ba", 0.4183, 0.6094, 0.9218], ["O", 0.0179, 0.1328, 0.6697], ["O", 0.6643, 0.0952, 0.6278], ["O", 0.2404, 0.5207, 0.88], ["O", 0.6807, 0.8554, 0.5811], ["O", 0.145, 0.4765, 0.6909], ["Zn", 0.2955, 0.0598, 0.7033], ["Zn", 0.6426, 0.543, 0.8691], ["O", 0.0954, 0.9659, 0.7152], ["Zn", 0.3412, 0.5547, 0.7013], ["Zn", 0.3679, 0.2692, 0.8438], ["Zn", 0.1031, 0.1504, 0.7037], ["Ba", 0.8032, 0.7285, 0.9431], ["O", 0.4822, 0.8725, 0.868], ["O", 0.002, 0.5227, 0.5818], ["O", 0.9488, 0.5704, 0.7455], ["Ba", 0.1024, 0.4282, 0.7438], ["Ba", 0.9616, 0.8772, 0.6715], ["Zn", 0.7592, 0.5251, 0.7503], ["Zn", 0.5878, 0.4444, 0.6093], ["O", 0.4072, 0.0561, 0.9032], ["O", 0.1728, 0.7129, 0.8452], ["O", 0.165, 0.3612, 0.9655], ["Zn", 0.1598, 0.9996, 0.5933], ["O", 0.8251, 0.172, 0.9625], ["O", 0.503, 0.0051, 0.5818], ["O", 0.3307, 0.1753, 0.9635], ["O", 0.713, 0.2042, 0.8657], ["O", 0.6609, 0.348, 0.5852], ["O", 0.1577, 0.3334, 0.5826], ["Ba", 0.9066, 0.138, 0.8528], ["O", 0.7075, 0.643, 0.7677], ["Zn", 0.5324, 0.6768, 0.5933], ["O", 0.1962, 0.6393, 0.7846], ["Zn", 0.5917, 0.8592, 0.8411], ["Zn", 0.6244, 0.6665, 0.653], ["Ba", 0.1824, 0.9763, 0.8719], ["Zn", 0.6811, 0.1915, 0.5953], ["O", 0.4512, 0.9734, 0.9654], ["O", 0.9841, 0.9678, 0.5806], ["O", 0.6788, 0.3491, 0.9618], ["O", 0.1712, 0.8397, 0.5789], ["O", 0.1749, 0.1979, 0.8583], ["Zn", 0.0107, 0.2738, 0.8009], ["Ba", 0.8224, 0.7466, 0.8121], ["O", 0.4663, 0.3888, 0.8737], ["Zn", 0.8057, 0.1204, 0.7219], ["Ba", 0.6371, 0.7262, 0.7243], ["O", 0.4046, 0.7563, 0.712], ["Ba", 0.6095, 0.9986, 0.9323], ["O", 0.6667, 0.6549, 0.9005], ["Zn", 0.5163, 0.0737, 0.8714], ["O", 0.4973, 0.4989, 0.5811], ["O", 0.013, 0.3523, 0.6341], ["Zn", 0.0594, 0.3164, 0.6693], ["Zn", 0.3212, 0.823, 0.5929], ["O", 0.9494, 0.389, 0.9188], ["O", 0.1763, 0.326, 0.7833], ["O", 0.4068, 0.1096, 0.8426], ["Zn", 0.319, 0.3387, 0.9548], ["Zn", 0.5888, 0.9232, 0.6063], ["O", 0.5584, 0.2889, 0.6717], ["Zn", 0.8063, 0.8205, 0.8834], ["Ba", 0.3381, 0.9143, 0.8068], ["O", 0.4047, 0.3492, 0.6292], ["O", 0.865, 0.0855, 0.801], ["Zn", 0.682, 0.0178, 0.7844], ["Ba", 0.1481, 0.7205, 0.7041], ["Zn", 0.326, 0.2877, 0.7897], ["Ba", 0.6604, 0.3066, 0.8238], ["Zn", 0.507, 0.1807, 0.758], ["O", 0.353, 0.6728, 0.5815], ["O", 0.791, 0.5693, 0.8485], ["O", 0.3386, 0.8266, 0.6298], ["O", 0.6013, 0.3605, 0.7355], ["O", 0.4496, 0.0664, 0.7256], ["O", 0.2855, 0.3253, 0.9177], ["Zn", 0.1156, 0.5763, 0.8181], ["Ba", 0.9532, 0.4808, 0.8726], ["O", 0.9784, 0.3876, 0.8248], ["O", 0.7632, 0.8696, 0.8512], ["O", 0.6561, 0.8296, 0.9607], ["O", 0.673, 0.9684, 0.7453], ["O", 0.0039, 0.9576, 0.9641], ["Zn", 0.1859, 0.8266, 0.6469], ["Ba", 0.9183, 0.0769, 0.6185], ["Zn", 0.3128, 0.3247, 0.5964], ["O", 0.0686, 0.8375, 0.7913], ["O", 0.332, 0.1885, 0.7612], ["O", 0.8472, 0.1957, 0.5814], ["Ba", 0.9353, 0.6864, 0.6054], ["O", 0.3242, 0.1669, 0.5817], ["Zn", 0.5986, 0.2402, 0.7054], ["O", 0.744, 0.1968, 0.6967], ["Ba", 0.0219, 0.1599, 0.9323], ["O", 0.5536, 0.7574, 0.6281], ["O", 0.4554, 0.3947, 0.8143], ["O", 0.0202, 0.6646, 0.6591], ["Ba", 0.2823, 0.5686, 0.6344], ["O", 0.9906, 0.5447, 0.9655], ["O", 0.2604, 0.7133, 0.9287], ["Ba", 0.235, 0.9264, 0.9411], ["Zn", 0.406, 0.3423, 0.7328], ["Zn", 0.3093, 0.7006, 0.8671], ["O", 0.3817, 0.5037, 0.7361], ["Zn", 0.1015, 0.548, 0.9343], ["Ba", 0.5182, 0.3077, 0.9194], ["Zn", 0.2732, 0.3652, 0.8805], ["O", 0.1187, 0.9425, 0.629], ["Zn", 0.0104, 0.3714, 0.5964], ["O", 0.5796, 0.1237, 0.7857], ["Ba", 0.8186, 0.4021, 0.6577], ["Ba", 0.414, 0.1157, 0.6331], ["Ba", 0.5618, 0.9319, 0.6685], ["Zn", 0.8445, 0.3522, 0.9502], ["Ba", 0.4321, 0.5972, 0.7856], ["O", 0.9646, 0.9195, 0.9039], ["Ba", 0.0536, 0.0284, 0.7617], ["Zn", 0.435, 0.3648, 0.6696], ["O", 0.499, 0.5055, 0.9624], ["Zn", 0.497, 0.927, 0.7304], ["O", 0.7143, 0.5799, 0.6336], ["O", 0.5513, 0.8428, 0.8054], ["O", 0.3002, 0.9436, 0.676], ["O", 0.7147, 0.8137, 0.6789], ["O", 0.9908, 0.1745, 0.7304]]}, "structure_after_r2scan": {"lattice_angstrom": [[9.567, 5.524, 0.0], [-9.567, 5.524, 0.0], [0.0, 0.0, 51.473]], "sites_fractional": [["Ga", 0.0055, 0.5025, 0.5466], ["Ga", 0.1689, 0.8316, 0.543], ["Ga", 0.9981, 0.999, 0.5461], ["Ga", 0.1674, 0.3318, 0.5461], ["Ga", 0.3368, 0.6634, 0.5454], ["Ga", 0.3323, 0.1632, 0.5459], ["Ga", 0.4995, 0.4964, 0.5452], ["Ga", 0.67, 0.8432, 0.5464], ["Ga", 0.5005, 0.9994, 0.5458], ["Ga", 0.6648, 0.3343, 0.5484], ["Ga", 0.8337, 0.6688, 0.5375], ["Ga", 0.8383, 0.1708, 0.5456], ["N", 0.1701, 0.6648, 0.5322], ["N", 0.3357, 0.0007, 0.5322], ["N", 0.1661, 0.1647, 0.533], ["N", 0.3348, 0.4969, 0.5326], ["N", 0.5013, 0.8341, 0.5325], ["N", 0.5009, 0.3314, 0.5334], ["N", 0.6655, 0.6695, 0.5333], ["N", 0.8357, 0.0036, 0.5326], ["N", 0.6685, 0.1703, 0.534], ["N", 0.8331, 0.4991, 0.5338], ["N", 0.0018, 0.8343, 0.5314], ["N", 0.0037, 0.3366, 0.5328], ["Ga", 0.1674, 0.6657, 0.4948], ["Ga", 0.3348, 0.0011, 0.4947], ["Ga", 0.1668, 0.1669, 0.4953], ["Ga", 0.3327, 0.4993, 0.495], ["Ga", 0.4998, 0.8337, 0.4951], ["Ga", 0.5001, 0.3325, 0.4954], ["Ga", 0.6639, 0.6674, 0.4944], ["Ga", 0.8337, 0.0008, 0.4951], ["Ga", 0.6668, 0.167, 0.4957], ["Ga", 0.8332, 0.4969, 0.4947], ["Ga", 0.0023, 0.836, 0.4936], ["Ga", 0.0009, 0.3335, 0.4952], ["N", 0.0, 0.5, 0.4822], ["N", 0.1667, 0.8333, 0.4822], ["N", 0.0, 0.0, 0.4822], ["N", 0.1667, 0.3333, 0.4822], ["N", 0.3333, 0.6667, 0.4822], ["N", 0.3333, 0.1667, 0.4822], ["N", 0.5, 0.5, 0.4822], ["N", 0.6667, 0.8333, 0.4822], ["N", 0.5, 0.0, 0.4822], ["N", 0.6667, 0.3333, 0.4822], ["N", 0.8333, 0.6667, 0.4822], ["N", 0.8333, 0.1667, 0.4822], ["Ga", 0.0, 0.5, 0.4442], ["Ga", 0.1667, 0.8333, 0.4442], ["Ga", 0.0, 0.0, 0.4442], ["Ga", 0.1667, 0.3333, 0.4442], ["Ga", 0.3333, 0.6667, 0.4442], ["Ga", 0.3333, 0.1667, 0.4442], ["Ga", 0.5, 0.5, 0.4442], ["Ga", 0.6667, 0.8333, 0.4442], ["Ga", 0.5, 0.0, 0.4442], ["Ga", 0.6667, 0.3333, 0.4442], ["Ga", 0.8333, 0.6667, 0.4442], ["Ga", 0.8333, 0.1667, 0.4442], ["N", 0.1667, 0.6667, 0.4317], ["N", 0.3333, 1.0, 0.4317], ["N", 0.1667, 0.1667, 0.4317], ["N", 0.3333, 0.5, 0.4317], ["N", 0.5, 0.8333, 0.4317], ["N", 0.5, 0.3333, 0.4317], ["N", 0.6667, 0.6667, 0.4317], ["N", 0.8333, 1.0, 0.4317], ["N", 0.6667, 0.1667, 0.4317], ["N", 0.8333, 0.5, 0.4317], ["N", 0.0, 0.8333, 0.4317], ["N", 1.0, 0.3333, 0.4317], ["Ga", 0.1667, 0.6667, 0.3937], ["Ga", 0.3333, 1.0, 0.3937], ["Ga", 0.1667, 0.1667, 0.3937], ["Ga", 0.3333, 0.5, 0.3937], ["Ga", 0.5, 0.8333, 0.3937], ["Ga", 0.5, 0.3333, 0.3937], ["Ga", 0.6667, 0.6667, 0.3937], ["Ga", 0.8333, 1.0, 0.3937], ["Ga", 0.6667, 0.1667, 0.3937], ["Ga", 0.8333, 0.5, 0.3937], ["Ga", 0.0, 0.8333, 0.3937], ["Ga", 1.0, 0.3333, 0.3937], ["N", 0.0, 0.5, 0.3813], ["N", 0.1667, 0.8333, 0.3813], ["N", 0.0, 0.0, 0.3813], ["N", 0.1667, 0.3333, 0.3813], ["N", 0.3333, 0.6667, 0.3813], ["N", 0.3333, 0.1667, 0.3813], ["N", 0.5, 0.5, 0.3813], ["N", 0.6667, 0.8333, 0.3813], ["N", 0.5, 0.0, 0.3813], ["N", 0.6667, 0.3333, 0.3813], ["N", 0.8333, 0.6667, 0.3813], ["N", 0.8333, 0.1667, 0.3813], ["Ga", 0.0, 0.5, 0.3433], ["Ga", 0.1667, 0.8333, 0.3433], ["Ga", 0.0, 0.0, 0.3433], ["Ga", 0.1667, 0.3333, 0.3433], ["Ga", 0.3333, 0.6667, 0.3433], ["Ga", 0.3333, 0.1667, 0.3433], ["Ga", 0.5, 0.5, 0.3433], ["Ga", 0.6667, 0.8333, 0.3433], ["Ga", 0.5, 0.0, 0.3433], ["Ga", 0.6667, 0.3333, 0.3433], ["Ga", 0.8333, 0.6667, 0.3433], ["Ga", 0.8333, 0.1667, 0.3433], ["N", 0.1667, 0.6667, 0.3308], ["N", 0.3333, 1.0, 0.3308], ["N", 0.1667, 0.1667, 0.3308], ["N", 0.3333, 0.5, 0.3308], ["N", 0.5, 0.8333, 0.3308], ["N", 0.5, 0.3333, 0.3308], ["N", 0.6667, 0.6667, 0.3308], ["N", 0.8333, 1.0, 0.3308], ["N", 0.6667, 0.1667, 0.3308], ["N", 0.8333, 0.5, 0.3308], ["N", 0.0, 0.8333, 0.3308], ["N", 1.0, 0.3333, 0.3308], ["H", 0.3333, 1.0, 0.311], ["H", 0.1667, 0.1667, 0.311], ["H", 0.3333, 0.5, 0.311], ["H", 0.5, 0.8333, 0.311], ["H", 0.6667, 0.6667, 0.311], ["H", 0.6667, 0.1667, 0.311], ["H", 0.8333, 0.5, 0.311], ["H", 0.0, 0.8333, 0.311], ["H", 1.0, 0.3333, 0.311], ["Ga", 0.9974, 0.5019, 0.9993], ["Ga", 0.1667, 0.8336, 0.0084], ["Ga", 0.9992, 0.9936, 0.9978], ["Ga", 0.1593, 0.3336, 0.9999], ["Ga", 0.3372, 0.6682, 0.0012], ["Ga", 0.3293, 0.1668, 0.9977], ["Ga", 0.501, 0.4991, 0.9974], ["Ga", 0.6699, 0.8353, 0.9955], ["Ga", 0.4987, 0.0022, 0.9981], ["Ga", 0.6634, 0.3307, 0.9966], ["Ga", 0.8317, 0.6631, 0.0093], ["Ga", 0.8307, 0.164, 0.9978], ["N", 0.1699, 0.6665, 0.0127], ["N", 0.3321, 0.0025, 0.0128], ["N", 0.1622, 0.1656, 0.0118], ["N", 0.3342, 0.5012, 0.0118], ["N", 0.5025, 0.8346, 0.011], ["N", 0.4992, 0.3324, 0.0113], ["N", 0.6652, 0.6674, 0.0118], ["N", 0.8337, 0.9979, 0.0112], ["N", 0.6648, 0.1665, 0.0116], ["N", 0.8296, 0.4952, 0.0133], ["N", 0.9992, 0.8303, 0.0151], ["N", 0.9945, 0.3348, 0.0124], ["Ga", 0.1669, 0.6641, 0.0514], ["Ga", 0.3368, 0.0042, 0.0509], ["Ga", 0.1662, 0.1665, 0.0494], ["Ga", 0.3334, 0.4991, 0.05], ["Ga", 0.5017, 0.8347, 0.0496], ["Ga", 0.5006, 0.3332, 0.0491], ["Ga", 0.6626, 0.667, 0.0505], ["Ga", 0.8332, 0.0002, 0.049], ["Ga", 0.6672, 0.1673, 0.0492], ["Ga", 0.832, 0.4956, 0.0511], ["Ga", 0.9999, 0.8356, 0.0528], ["Ga", 0.9985, 0.3319, 0.0499], ["N", 0.0, 0.5, 0.0629], ["N", 0.1667, 0.8333, 0.0629], ["N", 0.0, 0.0, 0.0629], ["N", 0.1667, 0.3333, 0.0629], ["N", 0.3333, 0.6667, 0.0629], ["N", 0.3333, 0.1667, 0.0629], ["N", 0.5, 0.5, 0.0629], ["N", 0.6667, 0.8333, 0.0629], ["N", 0.5, 0.0, 0.0629], ["N", 0.6667, 0.3333, 0.0629], ["N", 0.8333, 0.6667, 0.0629], ["N", 0.8333, 0.1667, 0.0629], ["Ga", 0.0, 0.5, 0.1009], ["Ga", 0.1667, 0.8333, 0.1009], ["Ga", 0.0, 0.0, 0.1009], ["Ga", 0.1667, 0.3333, 0.1009], ["Ga", 0.3333, 0.6667, 0.1009], ["Ga", 0.3333, 0.1667, 0.1009], ["Ga", 0.5, 0.5, 0.1009], ["Ga", 0.6667, 0.8333, 0.1009], ["Ga", 0.5, 0.0, 0.1009], ["Ga", 0.6667, 0.3333, 0.1009], ["Ga", 0.8333, 0.6667, 0.1009], ["Ga", 0.8333, 0.1667, 0.1009], ["N", 0.1667, 0.6667, 0.1134], ["N", 0.3333, 1.0, 0.1134], ["N", 0.1667, 0.1667, 0.1134], ["N", 0.3333, 0.5, 0.1134], ["N", 0.5, 0.8333, 0.1134], ["N", 0.5, 0.3333, 0.1134], ["N", 0.6667, 0.6667, 0.1134], ["N", 0.8333, 1.0, 0.1134], ["N", 0.6667, 0.1667, 0.1134], ["N", 0.8333, 0.5, 0.1134], ["N", 0.0, 0.8333, 0.1134], ["N", 1.0, 0.3333, 0.1134], ["Ga", 0.1667, 0.6667, 0.1514], ["Ga", 0.3333, 1.0, 0.1514], ["Ga", 0.1667, 0.1667, 0.1514], ["Ga", 0.3333, 0.5, 0.1514], ["Ga", 0.5, 0.8333, 0.1514], ["Ga", 0.5, 0.3333, 0.1514], ["Ga", 0.6667, 0.6667, 0.1514], ["Ga", 0.8333, 1.0, 0.1514], ["Ga", 0.6667, 0.1667, 0.1514], ["Ga", 0.8333, 0.5, 0.1514], ["Ga", 0.0, 0.8333, 0.1514], ["Ga", 1.0, 0.3333, 0.1514], ["N", 0.0, 0.5, 0.1638], ["N", 0.1667, 0.8333, 0.1638], ["N", 0.0, 0.0, 0.1638], ["N", 0.1667, 0.3333, 0.1638], ["N", 0.3333, 0.6667, 0.1638], ["N", 0.3333, 0.1667, 0.1638], ["N", 0.5, 0.5, 0.1638], ["N", 0.6667, 0.8333, 0.1638], ["N", 0.5, 0.0, 0.1638], ["N", 0.6667, 0.3333, 0.1638], ["N", 0.8333, 0.6667, 0.1638], ["N", 0.8333, 0.1667, 0.1638], ["Ga", 0.0, 0.5, 0.2018], ["Ga", 0.1667, 0.8333, 0.2018], ["Ga", 0.0, 0.0, 0.2018], ["Ga", 0.1667, 0.3333, 0.2018], ["Ga", 0.3333, 0.6667, 0.2018], ["Ga", 0.3333, 0.1667, 0.2018], ["Ga", 0.5, 0.5, 0.2018], ["Ga", 0.6667, 0.8333, 0.2018], ["Ga", 0.5, 0.0, 0.2018], ["Ga", 0.6667, 0.3333, 0.2018], ["Ga", 0.8333, 0.6667, 0.2018], ["Ga", 0.8333, 0.1667, 0.2018], ["N", 0.1667, 0.6667, 0.2143], ["N", 0.3333, 1.0, 0.2143], ["N", 0.1667, 0.1667, 0.2143], ["N", 0.3333, 0.5, 0.2143], ["N", 0.5, 0.8333, 0.2143], ["N", 0.5, 0.3333, 0.2143], ["N", 0.6667, 0.6667, 0.2143], ["N", 0.8333, 1.0, 0.2143], ["N", 0.6667, 0.1667, 0.2143], ["N", 0.8333, 0.5, 0.2143], ["N", 0.0, 0.8333, 0.2143], ["N", 1.0, 0.3333, 0.2143], ["H", 0.3333, 1.0, 0.2341], ["H", 0.1667, 0.1667, 0.2341], ["H", 0.3333, 0.5, 0.2341], ["H", 0.5, 0.8333, 0.2341], ["H", 0.6667, 0.6667, 0.2341], ["H", 0.6667, 0.1667, 0.2341], ["H", 0.8333, 0.5, 0.2341], ["H", 0.0, 0.8333, 0.2341], ["H", 1.0, 0.3333, 0.2341], ["Zn", 0.0632, 0.6577, 0.7727], ["O", 0.3166, 0.2194, 0.701], ["O", 0.454, 0.5223, 0.6736], ["Ba", 0.4369, 0.5969, 0.9162], ["O", 0.0232, 0.1065, 0.6701], ["O", 0.663, 0.0855, 0.6283], ["O", 0.2479, 0.486, 0.877], ["O", 0.6724, 0.852, 0.5818], ["O", 0.154, 0.4531, 0.6905], ["Zn", 0.3013, 0.0309, 0.7038], ["Zn", 0.6564, 0.4994, 0.8714], ["O", 0.1, 0.9353, 0.7147], ["Zn", 0.3484, 0.5298, 0.7023], ["Zn", 0.3875, 0.23, 0.8448], ["Zn", 0.1094, 0.1215, 0.704], ["Ba", 0.7979, 0.6855, 0.9455], ["O", 0.4945, 0.8209, 0.8708], ["O", 0.0072, 0.5093, 0.5819], ["O", 0.9555, 0.5393, 0.7455], ["Ba", 0.1149, 0.4003, 0.7445], ["Ba", 0.9656, 0.8525, 0.671], ["Zn", 0.7655, 0.4943, 0.7513], ["Zn", 0.5887, 0.4317, 0.6097], ["O", 0.4033, 0.0013, 0.9033], ["O", 0.1794, 0.6837, 0.8444], ["O", 0.1582, 0.3514, 0.9648], ["Zn", 0.1568, 0.988, 0.594], ["O", 0.8276, 0.1633, 0.9626], ["O", 0.4986, 0.9979, 0.5818], ["O", 0.3161, 0.1647, 0.9627], ["O", 0.7245, 0.1478, 0.8673], ["O", 0.6634, 0.3386, 0.5851], ["O", 0.1639, 0.3276, 0.582], ["Ba", 0.9239, 0.0987, 0.8517], ["O", 0.7127, 0.6122, 0.7685], ["Zn", 0.5324, 0.6683, 0.5939], ["O", 0.205, 0.608, 0.7844], ["Zn", 0.6082, 0.8224, 0.8428], ["Zn", 0.6284, 0.6492, 0.6536], ["Ba", 0.1892, 0.9301, 0.8702], ["Zn", 0.6786, 0.1766, 0.5949], ["O", 0.4681, 0.9931, 0.964], ["O", 0.9847, 0.9642, 0.5807], ["O", 0.6885, 0.3536, 0.9615], ["O", 0.1643, 0.8274, 0.5783], ["O", 0.1904, 0.1603, 0.8577], ["Zn", 0.022, 0.2439, 0.8006], ["Ba", 0.8305, 0.6987, 0.8135], ["O", 0.4756, 0.3488, 0.8756], ["Zn", 0.814, 0.0917, 0.7218], ["Ba", 0.6451, 0.6984, 0.7244], ["O", 0.4088, 0.7303, 0.7122], ["Ba", 0.622, 0.9815, 0.9325], ["O", 0.685, 0.6204, 0.9015], ["Zn", 0.5247, 0.0282, 0.8725], ["O", 0.5007, 0.492, 0.5814], ["O", 0.0197, 0.3285, 0.6342], ["Zn", 0.0674, 0.2906, 0.6694], ["Zn", 0.3119, 0.8076, 0.5917], ["O", 0.9717, 0.3753, 0.9208], ["O", 0.1911, 0.2967, 0.7841], ["O", 0.4235, 0.0677, 0.8434], ["Zn", 0.3214, 0.3405, 0.9543], ["Zn", 0.5653, 0.9041, 0.6089], ["O", 0.5652, 0.2678, 0.6721], ["Zn", 0.8276, 0.7866, 0.8848], ["Ba", 0.3512, 0.8819, 0.8057], ["O", 0.4073, 0.3354, 0.6294], ["O", 0.8779, 0.054, 0.8005], ["Zn", 0.6926, 0.9833, 0.7847], ["Ba", 0.1525, 0.692, 0.7039], ["Zn", 0.3346, 0.2503, 0.7916], ["Ba", 0.6786, 0.2631, 0.8248], ["Zn", 0.5158, 0.151, 0.7583], ["O", 0.3534, 0.6644, 0.581], ["O", 0.8013, 0.5205, 0.8501], ["O", 0.3546, 0.8204, 0.628], ["O", 0.6077, 0.3311, 0.736], ["O", 0.4575, 0.0375, 0.7255], ["O", 0.2859, 0.3088, 0.9176], ["Zn", 0.1194, 0.5433, 0.8175], ["Ba", 0.9691, 0.4422, 0.8742], ["O", 0.9823, 0.354, 0.8242], ["O", 0.7813, 0.831, 0.8522], ["O", 0.6694, 0.8201, 0.9606], ["O", 0.6813, 0.9369, 0.7454], ["O", 0.0006, 0.9331, 0.9655], ["Zn", 0.1965, 0.8075, 0.6468], ["Ba", 0.8989, 0.0503, 0.6185], ["Zn", 0.3131, 0.3139, 0.5971], ["O", 0.076, 0.8055, 0.7917], ["O", 0.3397, 0.1573, 0.7616], ["O", 0.848, 0.1868, 0.5813], ["Ba", 0.9407, 0.6634, 0.6072], ["O", 0.321, 0.1557, 0.5817], ["Zn", 0.6044, 0.2139, 0.7056], ["O", 0.7465, 0.1648, 0.6967], ["Ba", 0.0304, 0.1237, 0.9329], ["O", 0.556, 0.7403, 0.6291], ["O", 0.4747, 0.3537, 0.815], ["O", 0.0332, 0.6374, 0.6569], ["Ba", 0.2853, 0.5541, 0.6368], ["O", 0.9955, 0.5395, 0.9652], ["O", 0.294, 0.6727, 0.9442], ["Ba", 0.2339, 0.872, 0.9418], ["Zn", 0.4109, 0.3119, 0.7338], ["Zn", 0.3176, 0.6644, 0.8629], ["O", 0.3905, 0.4763, 0.7366], ["Zn", 0.1265, 0.4996, 0.943], ["Ba", 0.4974, 0.2541, 0.9225], ["Zn", 0.2807, 0.3285, 0.8797], ["O", 0.1243, 0.9205, 0.6291], ["Zn", 0.0148, 0.3566, 0.5968], ["O", 0.588, 0.0875, 0.7851], ["Ba", 0.8216, 0.3702, 0.6571], ["Ba", 0.4144, 0.1007, 0.6332], ["Ba", 0.5665, 0.9163, 0.6704], ["Zn", 0.8496, 0.3448, 0.9495], ["Ba", 0.4474, 0.5619, 0.7866], ["O", 0.9879, 0.8829, 0.9049], ["Ba", 0.0603, 0.9971, 0.7622], ["Zn", 0.4429, 0.3448, 0.6707], ["O", 0.5027, 0.4996, 0.9621], ["Zn", 0.5037, 0.8978, 0.7318], ["O", 0.7186, 0.5631, 0.6341], ["O", 0.5634, 0.8106, 0.8071], ["O", 0.3099, 0.9179, 0.6761], ["O", 0.7215, 0.7957, 0.6795], ["O", 0.9985, 0.1465, 0.7309]]}, "definitions": "The barrier for holes is the channel's valence edge less the insulator's, and that for electrons is the insulator's conduction edge less the channel's. By our own rule, the glass's valence edge passes over one filled level for every 20 anions, which in oxides usually puts it 0.2 to 0.7 eV under the highest, and with nitrogen can put it further. Its conduction edge passes over up to as many empty levels that are spread over fewer than ten atoms.", "run_times": ["r²SCAN and HSE06 on the channel's crystal (4 atoms): 11 s on 16 vCPUs (Intel Xeon).", "melt, quench and vibrations of the glass with PET-MAD, 6 runs (114 atoms): 1,185 to 1,468 s each on 4 vCPUs (AMD EPYC, Intel Xeon).", "r²SCAN relaxation of the glass in the DFT code, 6 runs (114 atoms): 325 to 1,140 s each on 16 vCPUs (Intel Xeon).", "levels of the glass in the DFT code, once with HSE06 and twice with dielectric-dependent PBE0, 6 runs (114 atoms): 638 to 1,813 s each on 16 vCPUs (Intel Xeon).", "melt and quench of the insulator on the channel with PET-MAD, 10 runs (297 atoms): 669 to 1,508 s each on 16 vCPUs (AMD EPYC, Intel Xeon).", "r²SCAN relaxation of the stack in the DFT code, 10 runs (387 atoms): 534 to 1,315 s each on 16 vCPUs (Intel Xeon)."]}